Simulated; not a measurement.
{"formula": "Mg4Pd2Cu", "space_group": "R-3m", "property": "orbital make-up of the electronic states", "method": {"name": "r²SCAN, with Löwdin's projections of the states", "program": "our DFT code", "known_error": "In our tests on 61 crystals, our DFT code and VASP agreed within 0.05 eV on a centre and 1 point on a share nine times in ten, but another choice of orbitals often changes a share by 10 to 60% of itself, and typically moves a centre by 0.1 eV, or by 0.3 for an early metal's d and 0.7 for a metal's p."}, "notes": ["Our DFT code projects the states on free atoms' orbitals, made orthogonal by Löwdin's method, and our own script averages over energy, so counts and shares are approximate.", "A shell's centre is the mean energy of the middle 80% of its filled states, over all its element's atoms, and its marks are the means around their 10% and 90% points. Its count includes its share of the bonds, so a formally empty shell has one too.", "Energies are from the Fermi level, and states are counted down to −12 eV. A shell may have gaps between its marks, so its centre is a mean and needn't be a level. Weight in a distant band can pull a mark far out, and the centre too.", "Densities of states are of both spins, and are converged to about 5%, except beside narrow peaks and in dips. Those at the Fermi level are averaged over about 0.1 eV, so beside a steep edge they take in its tail."], "caution": "Some of these results are doubtful; see the notes after them.", "values": {"filled_shells": {"Pd 4d": {"electrons_per_atom": 9.7, "centre_eV": -3.29, "lower_mark_eV": -4.2, "upper_mark_eV": -2.4}, "Cu 3d": {"electrons_per_atom": 9.9, "centre_eV": -2.95, "lower_mark_eV": -3.9, "upper_mark_eV": -2.3}}, "states_at_the_fermi_level_per_eV_per_atom": 0.37, "mean_states_per_eV_per_atom_in_ranges_from_the_fermi_level": {"−1.5 to 0 eV": 0.32, "−0.3 to 0 eV": 0.37, "0 to 0.3 eV": 0.37, "0 to 1.5 eV": 0.29}, "shares_at_the_fermi_level_percent": {"Pd 4d": 9, "Cu 3d": 2, "the rest": 89}, "states_at_the_fermi_level_per_eV_per_atom_of_its_element": {"Pd 4d": 0.11, "Cu 3d": 0.051}}, "structure": {"cell": {"a": 4.471, "c": 21.179}, "sites": [["Mg", "6c", 0, 0, 0.129], ["Mg", "6c", 0, 0, 0.3829], ["Pd", "6c", 0, 0, 0.2577], ["Cu", "3a", 0, 0, 0]], "relaxed_in": "r²SCAN", "starting_structure": "a calculated one from the Alexandria database"}, "ground_state": {"method": "r²SCAN", "program": "our DFT code", "energy_above_hull_meV_per_atom": 60, "magnetic_order": "none"}, "notes_on_the_results": {"notes": ["Within 1.5 eV of the Fermi level the density of states, per eV and atom and averaged over about 0.1 eV, is highest (0.37) at the Fermi level. Within 1.5 eV of the Fermi level it is lowest (0.24) at +1.20 eV.", "The rest of the states lies in shells that aren't named, such as most elements' outer s, or in no orbital, as between the atoms. At the Fermi level it is so large that the named shells are a poor description. Most metals' empty p shells aren't projected on, so their neighbours' counts and shares take in part of that weight."]}, "run_times": {"this_property": ["Our DFT code, r²SCAN single point with density of states (7 atoms, 9×9×9 k-mesh, 17×17×17 k-mesh for the density of states): 21 s on 16 vCPUs (AMD EPYC)."]}}